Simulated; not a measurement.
{"material": "amorphous SiO₂/largely crystalline HfO₂ with an oxide layer of 75% Nd and 25% Sm", "family": "dipole layers between amorphous silica and largely crystalline hafnia", "design": {"dopant": "Sm", "codopant": "Nd", "share": 75}, "added_cations_1e14_per_cm2": {"Nd": 5.44, "Sm": 1.81}, "method": "Learned potentials made this structure. NEP89 quenched the two films, and PET-MAD relaxed them, and then, with every mass set to 25 u, melted the middle of the stack at 5000 K, held it at 3200 K for 4.5 ps, cooled it to 1400 K in 9 ps and then to 100 K, and relaxed it. r²SCAN in our DFT code at 500 eV (PAW, Γ point, dipole correction) then relaxed it for up to 12 steps, towards 0.12 eV/Å. Atoms tagged 0 stayed where the potentials put them, and those tagged 2 moved as one body. The undoped stacks' and crystalline oxides' values were calculated beforehand in our DFT code, with the same PAW files. A threshold shift is the vacuum step of a blank, which is the same stack with a layer of HfO₂, less this stack's. The learned potential is poor for open 4f shells, so it melted La in place of Nd, and only the DFT relaxation tells the two apart. There Nd is trivalent, with its 4f electrons held in the core, so their levels are left out of the gap. The learned potential is poor for open 4f shells, so it melted Y in place of Sm, and only the DFT relaxation tells the two apart. There Sm is trivalent, with its 4f electrons held in the core, so their levels are left out of the gap.", "check_against_measurements": "This method missed its check: for six elements, differences between mean shifts were 0.32 V off, where 0.25 was allowed and predicting no change gives 0.44. That supports a large change's direction, and not its size. The other quantities are unchecked. No measured shift was compared for Nd. No measured shift was compared for Sm.", "limits": "There is no silicon channel, gate metal or fixed charge, and the layer was put at the interface by hand. The potentials have no explicit long-range electrostatics. PET-MAD's energies favour large dipoles more than r²SCAN's do, so it probably exaggerates differences between layers. The slab's free faces can set its gap. The melt's height is fixed by an assumed volume for each oxide, which the added thickness mostly repeats.", "note": "This is one small glass. Its step scatters from glass to glass by 0.6 to 1.2 V, depending on the layer, so only the mean of many is a prediction. A state's shares are as our DFT code divides it among the atoms, and another division would give other shares.", "caution": "Some of these results are doubtful; see the notes after them.", "zero_of_the_shifts": "The blank only adds HfO₂ to HfO₂, which should shift nothing, yet its vacuum step lies 0.26 ± 0.05 V from that of the stack with no layer, for an unknown cause. So the zero of these shifts is unsure by about that much, and those from the blank were mostly more negative than the measured ones.", "threshold_shift_of_all_cells_V": {"mean": -0.48, "standard_error": 0.07, "cells": 128, "mean_from_the_stack_with_no_layer": -0.215}, "r2SCAN": {"vacuum_step_hafnia_less_silica_eV": -0.428, "slab_gap_eV": 4.094, "highest_filled_state_shares": {"O": 0.95, "Si": 0.01, "Hf": 0.01, "Sm": 0.0, "Nd": 0.03}, "lowest_empty_state_shares": {"O": 0.61, "Si": 0.1, "Hf": 0.07, "Sm": 0.01, "Nd": 0.22}, "threshold_shift_V": -0.717, "largest_force_left_eV_per_angstrom": 0.075, "dopants": {"Nd": {"effective_coordination_number": 5.36, "oxygen_bond_angstrom": 2.385, "share_of_its_oxygens_on_Si": 0.44, "share_of_its_oxygens_on_Hf": 0.56}, "Sm": {"effective_coordination_number": 5.45, "oxygen_bond_angstrom": 2.347, "share_of_its_oxygens_on_Si": 0.33, "share_of_its_oxygens_on_Hf": 0.58}}, "Si_O_Si_bridges": 42, "oxygens_on_one_Si": 12, "O_O_bonds": 0}, "structure_from_the_learned_potentials": {"cell_angstrom": [10.5, 10.5, 29.0], "elements": "O O O O O O O O O Si O O Si Si O Si Si Si O O O O O O O Si O O O O O Si O O O O O O O O O O Si Si Si O Si O O O Si O O O Si Si O O Si Si Si O Si O Si Si O O Si O Si Si O Hf O O Hf Hf Hf O O Hf Hf O O O O Hf O O O O Hf Hf Hf Hf Hf O O O O Hf Hf O O O Hf O Hf O O O Hf Hf O O Hf O O Hf O Hf O O O Hf Hf O O O O O O Hf O O O O O O O O O O O O O O O O O Sm O Nd Nd Sm Nd O Nd O Nd O O Nd", "tags": "01101110110101000101001000100111001000011100110111111101000100000100111121112212122111121122111111222112222212221121222222121221111122122212111111111111111111111111", "positions_angstrom": [[2.528, 2.356, 7.577], [3.936, 9.163, 8.655], [10.178, 8.082, 9.964], [9.384, 2.866, 5.304], [2.924, 9.121, 13.35], [1.766, 0.451, 11.824], [4.708, 5.23, 17.962], [5.701, 1.542, 7.962], [5.762, 2.062, 12.974], [2.475, 8.746, 9.16], [9.777, 0.232, 5.573], [1.397, 6.087, 10.588], [1.121, 2.605, 8.35], [0.367, 3.19, 13.578], [4.651, 5.591, 5.034], [5.046, 5.304, 8.188], [5.757, 1.38, 6.349], [10.299, 9.587, 9.386], [10.267, 6.33, 7.389], [4.803, 3.671, 14.667], [6.161, 8.542, 7.691], [0.676, 4.146, 8.194], [1.356, 9.892, 8.971], [8.3, 8.687, 6.022], [2.06, 7.514, 8.175], [2.782, 2.344, 5.958], [3.804, 2.466, 9.937], [6.246, 7.569, 5.248], [6.214, 5.723, 7.156], [9.95, 0.209, 10.504], [2.66, 8.642, 10.809], [10.378, 6.561, 10.531], [2.756, 3.814, 5.27], [6.211, 10.37, 5.875], [6.221, 1.742, 10.451], [10.495, 1.789, 7.509], [9.468, 9.701, 8.028], [2.093, 6.323, 5.865], [4.251, 1.66, 5.736], [8.189, 6.418, 14.031], [1.049, 2.257, 9.945], [6.821, 10.249, 12.144], [6.706, 8.83, 6.194], [8.045, 3.649, 5.89], [2.977, 9.854, 11.907], [6.603, 2.005, 15.546], [3.29, 5.213, 5.853], [5.932, 8.671, 10.275], [0.232, 4.825, 16.394], [4.797, 6.641, 9.095], [5.773, 0.957, 11.792], [5.582, 4.051, 9.072], [9.288, 8.831, 13.605], [10.032, 6.668, 12.149], [1.117, 7.121, 6.903], [5.316, 2.075, 14.583], [1.428, 1.684, 5.309], [7.371, 4.934, 5.062], [9.78, 4.975, 8.155], [0.51, 1.251, 11.167], [6.162, 5.963, 5.551], [6.855, 2.518, 5.914], [9.676, 9.382, 6.457], [8.59, 4.231, 7.33], [10.389, 1.69, 5.877], [5.228, 8.224, 8.926], [3.717, 4.89, 7.383], [0.492, 8.458, 6.212], [8.832, 7.475, 12.957], [9.438, 5.498, 9.674], [5.261, 2.413, 9.301], [6.489, 8.699, 11.775], [3.519, 9.042, 23.966], [4.037, 4.99, 16.016], [2.982, 3.397, 16.823], [2.114, 0.524, 18.009], [1.77, 2.641, 23.536], [1.77, 7.89, 23.533], [3.131, 3.952, 18.723], [7.022, 6.601, 23.902], [2.059, 5.643, 18.181], [3.519, 5.226, 22.435], [5.27, 7.889, 23.534], [8.681, 9.128, 18.788], [7.687, 4.45, 16.731], [5.53, 8.029, 12.873], [6.931, 5.41, 20.298], [0.023, 10.476, 22.435], [7.752, 7.671, 11.744], [0.123, 5.805, 20.255], [0.018, 3.792, 23.959], [5.268, 9.356, 22.146], [1.88, 6.718, 19.848], [5.152, 1.209, 19.832], [5.239, 6.287, 19.691], [3.14, 9.316, 18.376], [8.975, 5.271, 15.583], [3.468, 8.895, 16.485], [0.021, 6.602, 23.902], [3.521, 1.352, 23.908], [1.77, 4.105, 22.144], [7.33, 2.557, 17.32], [1.818, 1.34, 19.849], [8.772, 9.36, 22.142], [1.772, 1.379, 21.954], [8.773, 6.631, 21.948], [8.77, 2.639, 23.529], [0.021, 9.043, 23.96], [8.826, 0.618, 19.408], [7.017, 3.79, 23.955], [5.266, 1.377, 21.948], [7.021, 1.35, 23.899], [6.729, 9.345, 17.996], [1.041, 6.755, 16.729], [5.27, 6.628, 21.95], [1.308, 3.038, 18.969], [5.268, 2.64, 23.529], [8.769, 4.108, 22.141], [8.775, 1.38, 21.946], [0.019, 5.225, 22.434], [1.772, 6.627, 21.951], [7.02, 10.474, 22.433], [0.117, 0.272, 20.254], [3.52, 3.793, 23.962], [3.441, 5.308, 20.336], [7.019, 5.225, 22.434], [3.52, 10.475, 22.439], [1.336, 8.093, 18.42], [0.923, 8.211, 15.339], [6.452, 7.558, 18.813], [3.406, 0.004, 20.3], [3.594, 2.504, 20.021], [1.773, 9.354, 22.142], [8.771, 7.892, 23.53], [5.007, 10.293, 18.349], [3.52, 6.6, 23.906], [0.02, 1.351, 23.906], [5.267, 4.107, 22.139], [3.716, 7.778, 19.612], [7.02, 9.041, 23.959], [6.985, 0.278, 20.242], [4.355, 0.788, 14.815], [5.131, 6.432, 15.04], [9.459, 6.946, 16.816], [2.449, 5.99, 15.383], [1.214, 2.338, 14.66], [9.517, 3.818, 14.247], [1.307, 4.327, 12.881], [9.126, 2.372, 18.389], [6.769, 8.894, 16.1], [4.347, 0.161, 11.644], [0.603, 2.679, 16.883], [10.401, 2.186, 12.311], [8.695, 6.72, 19.423], [2.681, 4.188, 10.982], [4.985, 8.74, 14.916], [9.243, 9.286, 15.873], [5.895, 2.593, 18.632], [1.945, 6.775, 13.216], [7.735, 0.546, 17.574], [5.847, 5.568, 13.137], [0.012, 0.572, 16.248], [3.799, 5.626, 12.329], [2.02, 0.068, 15.252]]}, "structure_after_r2SCAN": {"cell_angstrom": [10.5, 10.5, 29.0], "elements": "O O O O O O O O O Si O O Si Si O Si Si Si O O O O O O O Si O O O O O Si O O O O O O O O O O Si Si Si O Si O O O Si O O O Si Si O O Si Si Si O Si O Si Si O O Si O Si Si O Hf O O Hf Hf Hf O O Hf Hf O O O O Hf O O O O Hf Hf Hf Hf Hf O O O O Hf Hf O O O Hf O Hf O O O Hf Hf O O Hf O O Hf O Hf O O O Hf Hf O O O O O O Hf O O O O O O O O O O O O O O O O O Sm O Nd Nd Sm Nd O Nd O Nd O O Nd", "tags": "01101110110101000101001000100111001000011100110111111101000100000100111121112212122111121122111111222112222212221121222222121221111122122212111111111111111111111111", "positions_angstrom": [[2.528, 2.356, 7.577], [3.93, 9.177, 8.611], [10.216, 8.055, 9.934], [9.384, 2.866, 5.304], [2.861, 9.036, 13.284], [1.728, 0.397, 11.782], [4.701, 5.056, 17.877], [5.701, 1.542, 7.962], [5.719, 1.973, 12.936], [2.476, 8.755, 9.129], [9.777, 0.232, 5.573], [1.403, 6.039, 10.59], [1.121, 2.605, 8.35], [0.349, 3.06, 13.556], [4.651, 5.591, 5.034], [5.046, 5.304, 8.188], [5.757, 1.38, 6.349], [10.309, 9.563, 9.372], [10.267, 6.33, 7.389], [4.822, 3.59, 14.612], [6.161, 8.542, 7.691], [0.676, 4.146, 8.194], [1.356, 9.9, 8.941], [8.3, 8.687, 6.022], [2.06, 7.514, 8.175], [2.782, 2.344, 5.958], [3.806, 2.529, 9.942], [6.246, 7.569, 5.248], [6.214, 5.723, 7.156], [9.92, 0.178, 10.476], [2.65, 8.605, 10.758], [10.397, 6.545, 10.53], [2.756, 3.814, 5.27], [6.211, 10.37, 5.875], [6.203, 1.679, 10.429], [10.495, 1.789, 7.509], [9.468, 9.701, 8.028], [2.093, 6.323, 5.865], [4.251, 1.66, 5.736], [8.143, 6.149, 13.864], [1.048, 2.229, 9.934], [6.763, 10.152, 12.151], [6.706, 8.83, 6.194], [8.045, 3.649, 5.89], [2.939, 9.802, 11.864], [6.557, 1.849, 15.489], [3.29, 5.213, 5.853], [5.914, 8.677, 10.245], [0.274, 4.788, 16.2], [4.786, 6.646, 9.074], [5.743, 0.874, 11.757], [5.618, 4.041, 9.035], [8.976, 8.699, 13.691], [10.07, 6.714, 12.154], [1.117, 7.121, 6.903], [5.27, 1.978, 14.534], [1.428, 1.684, 5.309], [7.371, 4.934, 5.062], [9.78, 4.975, 8.155], [0.484, 1.211, 11.132], [6.162, 5.963, 5.551], [6.855, 2.518, 5.914], [9.676, 9.382, 6.457], [8.59, 4.231, 7.33], [10.389, 1.69, 5.877], [5.208, 8.227, 8.908], [3.717, 4.89, 7.383], [0.492, 8.458, 6.212], [8.744, 7.354, 12.923], [9.436, 5.494, 9.677], [5.258, 2.418, 9.304], [6.484, 8.599, 11.734], [3.483, 8.844, 23.833], [4.017, 4.891, 15.954], [2.958, 3.285, 16.713], [2.062, 0.384, 17.871], [1.734, 2.443, 23.403], [1.734, 7.692, 23.401], [3.08, 3.807, 18.616], [6.986, 6.403, 23.77], [2.041, 5.52, 18.044], [3.483, 5.028, 22.302], [5.234, 7.691, 23.402], [8.678, 8.917, 18.774], [7.788, 4.251, 16.743], [5.528, 7.874, 12.799], [6.914, 5.223, 20.175], [-0.012, 10.278, 22.302], [7.752, 7.58, 11.639], [0.095, 5.632, 20.107], [-0.018, 3.594, 23.826], [5.233, 9.158, 22.013], [1.84, 6.567, 19.724], [5.118, 1.031, 19.706], [5.219, 6.114, 19.59], [3.094, 9.166, 18.27], [8.952, 5.14, 15.524], [3.359, 8.744, 16.37], [-0.015, 6.404, 23.769], [3.485, 1.154, 23.775], [1.735, 3.907, 22.011], [7.362, 2.342, 17.245], [1.787, 1.189, 19.719], [8.736, 9.162, 22.009], [1.736, 1.181, 21.821], [8.737, 6.433, 21.815], [8.734, 2.441, 23.396], [-0.015, 8.845, 23.827], [8.818, 0.434, 19.363], [6.981, 3.592, 23.822], [5.231, 1.179, 21.815], [6.985, 1.152, 23.766], [6.724, 9.184, 18.026], [1.035, 6.669, 16.609], [5.234, 6.43, 21.818], [1.276, 2.911, 18.9], [5.232, 2.442, 23.396], [8.733, 3.91, 22.008], [8.74, 1.182, 21.813], [-0.016, 5.027, 22.301], [1.737, 6.429, 21.818], [6.984, 10.276, 22.3], [0.115, 0.084, 20.142], [3.484, 3.595, 23.829], [3.397, 5.147, 20.213], [6.983, 5.027, 22.301], [3.484, 10.277, 22.307], [1.296, 7.971, 18.32], [0.833, 8.085, 15.172], [6.441, 7.364, 18.718], [3.359, -0.172, 20.167], [3.576, 2.325, 19.862], [1.737, 9.156, 22.009], [8.735, 7.694, 23.398], [4.968, 10.132, 18.206], [3.484, 6.402, 23.773], [-0.016, 1.153, 23.773], [5.232, 3.909, 22.007], [3.695, 7.614, 19.467], [6.985, 8.843, 23.826], [6.926, 0.028, 20.102], [4.273, 0.718, 14.76], [5.174, 6.335, 15.064], [9.424, 6.814, 16.765], [2.482, 5.951, 15.285], [1.298, 2.158, 14.502], [9.504, 3.545, 14.35], [1.184, 4.298, 12.893], [9.131, 2.167, 18.356], [6.814, 8.724, 16.134], [4.302, 0.111, 11.598], [0.551, 2.548, 16.746], [10.346, 2.142, 12.25], [8.654, 6.534, 19.314], [2.578, 4.129, 11.059], [5.034, 8.726, 14.875], [9.194, 9.126, 15.909], [5.954, 2.392, 18.559], [1.915, 6.719, 13.192], [7.812, 0.329, 17.472], [5.794, 5.484, 13.165], [-0.03, 0.43, 16.072], [3.74, 5.521, 12.326], [1.973, -0.109, 15.174]]}, "notes_on_the_results": {"known_limit": "Where our DFT code holds a lanthanide's 4f shell in the core, it uses pslibrary's PAW files with an added f projector. That projector was set by agreement with VASP, so a repeat in VASP isn't wholly independent. "}, "run_times": ["melt and quench of 2 cells with the learned potential PET-MAD, 64 runs (164 atoms): 2,916 to 4,838 s each on 4 vCPUs (AMD EPYC, Intel Xeon).", "r²SCAN relaxation in our DFT code, 128 runs (164 atoms): 154 to 1,115 s each on 16 vCPUs (AMD EPYC, Intel Xeon).", "HSE06 single point in our DFT code, 4 runs (164 atoms): 474 to 1,267 s each on 16 vCPUs (AMD EPYC, Intel Xeon)."]}